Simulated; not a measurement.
{"material": "KTaO₃/Ba₀.₅Pb₀.₅TiO₃ on SrTiO₃(001)", "family": "junctions of perovskite oxides", "design": {"substrate": "SrTiO3", "face": "001", "first": "KTaO3", "second": "Ba0.5Pb0.5TiO3"}, "junction": "KTaO₃/Ba₀.₅Pb₀.₅TiO₃ on SrTiO₃(001)", "structure": "perovskite", "substrate": "SrTiO₃", "face": "(001)", "method": {"program": "dft", "version": "0.2.0 for most permittivities and relaxations of superlattices", "settings": "PAW at 520 eV. Each layer is relaxed in r²SCAN as a strained bulk crystal. Its band edges are those of a dielectric-dependent hybrid, which is PBE0 with its share of exact exchange set once to the inverse of the layer's electronic permittivity in r²SCAN. r²SCAN adds the shifts from a finer k-mesh and from spin–orbit coupling. The potentials at the atoms of an r²SCAN superlattice line up the two layers, whose middles are held while the interfaces relax, and the barriers are the mean of its two interfaces'."}, "check_against_measurements": {"summary": "The barrier for holes was compared with five measured junctions (Schafranek et al., 2011; Treske et al., 2015; Baniecki et al., 2017; Kim et al., 2019; Hoffmann et al., 2026), which are too few for a verdict. Two of the five are photoemission values that their authors think 0.3 and 0.4 eV too small, and two more junctions were left out since laboratories disagree. Its mean error was 0.58 eV in a value, more than the measured values' mean size of 0.34 eV, and 0.43 eV in a change between two junctions, which beats predicting no change (0.73 eV) only through one of the five. Two barriers calculated as 1.1 eV were measured as 0.16 and 0.30 eV, and one calculated as −0.54 eV as 0.15 eV. HSE06, which hadn't been chosen beforehand, did better on the same five, with 0.37 eV in a value and 0.16 eV in a change. The barrier for electrons did worse than predicting no change, with a mean error of 1.2 eV on six junctions, whose values were derived from valence offsets and gaps, or from tunnelling fits that their authors call underestimates (Kim et al., 2017 and 2019; Cho et al., 2021). Alloys and the gaps are unchecked.", "properties": {"barrier for holes": {"bar": "missed, with too few cases, an error in a change of 0.43 eV, against a bar of 0.35 and 0.73 for predicting no change, and an error in a value of 0.58 eV, against a bar of 0.17", "least_change_taken_as_resolved": "0.75 eV"}}, "failed": {"barrier for electrons": "an error in a change of 0.83 eV, against a bar of 0.13 and 0.27 for predicting no change"}}, "warnings": "An alloy is one small ordered cell, the interfaces are undoped, and the atoms don't vibrate. Whether a layer could be grown, or would relax its strain, separate or take another structure, is untested. Each bulk layer keeps a centre of inversion, so a ferroelectric is calculated unpolarised. The superlattice's free planes can polarise. In five junctions with a titanate, barring their moves in the plane changed the r²SCAN line-up by up to 0.05 eV. Relaxed in the DFT code's r²SCAN, eleven alloys' lattice constants lay from 0.1% below to 0.8% above the interpolated ones, so an alloy's strains can be out by that much. Two B cations in equal amounts are in rock-salt order, whose gap may be far from a random alloy's. The layers share an AO plane at one interface and a BO₂ plane at the other, and the barriers are the mean of the two. Those planes leave no charge even where the cations' valences differ, so any electron gas is left out.", "definitions": "The barrier for electrons is the second layer's conduction edge less the first's, and that for holes is the first's valence edge less the second's. Of the four methods, the last is the result, and the only one that the check against measurements speaks of. The substrate only sets the lattice in the plane. Strain is positive under tension, against a lattice that in an alloy is interpolated linearly between calculated ones.", "barriers_from_the_first_layer_into_the_second_eV": {"r²SCAN": {"electrons": -0.152, "holes": -0.772}, "HSE06": {"electrons": -0.027, "holes": -1.062}, "dielectric-dependent hybrid": {"electrons": -0.238, "holes": -1.26}, "that hybrid with spin–orbit coupling": {"electrons": -0.119, "holes": -1.27}}, "calculated_alignment": "straddling (type I)", "layers": [{"material": "KTaO₃", "is_an_ordered_model_of_an_alloy": false, "strains_along_the_cell_vectors_in_the_plane_percent": [-2.11, -2.11], "principal_strains_in_the_plane_percent": [-2.11, -2.11], "strain_along_the_growth_percent": 0.8, "mean_bonds_A": {"Ta–O": 1.972}, "mean_B_O_B_angles_degrees": {"in the plane": 179.8, "across the plane": 180.0}, "electronic_permittivity_r2scan": 4.86, "share_of_exact_exchange": 0.206, "orbitals_of_the_edges_r2scan": {"valence": {"O 2p": 0.999}, "conduction": {"Ta 5d": 1.0}}, "gap_eV": {"r²SCAN": 2.68, "HSE06": 3.64, "dielectric-dependent hybrid": 3.999, "that hybrid with spin–orbit coupling": 3.854}, "structure_before_relaxing_A": {"symbols": ["O", "O", "O", "O", "O", "O", "O", "O", "O", "O", "O", "O", "Ta", "Ta", "Ta", "Ta", "K", "K", "K", "K"], "cell": [[5.524, 0.0, 0.0], [0.0, 5.524, 0.0], [0.0, 0.0, 8.082705]], "positions": [[1.2429, 1.5191, -0.202078], [4.0049, 1.2429, 0.202078], [1.5191, 4.2811, -0.202078], [4.2811, 4.0049, 0.202078], [0.276186, 0.0, 2.020676], [2.485814, 2.762, 2.020676], [1.2429, 1.5191, 4.24343], [4.0049, 1.2429, 3.839274], [1.5191, 4.2811, 4.24343], [4.2811, 4.0049, 3.839274], [-0.276186, 0.0, 6.062029], [3.038186, 2.762, 6.062029], [0.0, 0.0, 0.0], [2.762, 2.762, 0.0], [0.0, 0.0, 4.041352], [2.762, 2.762, 4.041352], [2.762, 0.0, 2.020676], [0.0, 2.762, 2.020676], [2.762, 0.0, 6.062029], [0.0, 2.762, 6.062029]]}, "structure_after_relaxing_A": {"symbols": ["O", "O", "O", "O", "O", "O", "O", "O", "O", "O", "O", "O", "Ta", "Ta", "Ta", "Ta", "K", "K", "K", "K"], "cell": [[5.524, 0.0, 0.0], [0.0, 5.524, 0.0], [0.0, 0.0, 8.043456]], "positions": [[1.378832, 1.383162, 8.042561], [4.140832, 1.378838, 0.000896], [1.383168, 4.145162, 8.042561], [4.145168, 4.140838, 0.000896], [0.00083, 0.000186, 2.010864], [2.76117, 2.762186, 2.010864], [1.378832, 1.383162, 4.022624], [4.140832, 1.378838, 4.020832], [1.383168, 4.145162, 4.022624], [4.145168, 4.140838, 4.020832], [5.52317, -0.000186, 6.032592], [2.76283, 2.761814, 6.032592], [0.0, 0.0, -0.0], [2.762, 2.762, -0.0], [0.0, 0.0, 4.021728], [2.762, 2.762, 4.021728], [2.761977, -3e-06, 2.010864], [2.3e-05, 2.761997, 2.010864], [2.762023, 3e-06, 6.032592], [-2.3e-05, 2.762003, 6.032592]]}}, {"material": "Ba₀.₅Pb₀.₅TiO₃", "is_an_ordered_model_of_an_alloy": true, "strains_along_the_cell_vectors_in_the_plane_percent": [-1.46, -1.46], "principal_strains_in_the_plane_percent": [-1.46, -1.46], "strain_along_the_growth_percent": 1.21, "mean_bonds_A": {"Ti–O": 1.971}, "mean_B_O_B_angles_degrees": {"in the plane": 179.4, "across the plane": 180.0}, "electronic_permittivity_r2scan": 6.72, "share_of_exact_exchange": 0.149, "orbitals_of_the_edges_r2scan": {"valence": {"O 2p": 0.739, "Pb 6s": 0.26}, "conduction": {"Ti 3d": 0.998}}, "gap_eV": {"r²SCAN": 1.756, "HSE06": 2.552, "dielectric-dependent hybrid": 2.501, "that hybrid with spin–orbit coupling": 2.465}, "structure_before_relaxing_A": {"symbols": ["O", "O", "O", "O", "O", "O", "O", "O", "O", "O", "O", "O", "Ti", "Ti", "Ti", "Ti", "Ba", "Pb", "Ba", "Pb"], "cell": [[5.524, 0.0, 0.0], [0.0, 5.524, 0.0], [0.0, 0.0, 7.999412]], "positions": [[1.2429, 1.5191, -0.199962], [4.0049, 1.2429, 0.199962], [1.5191, 4.2811, -0.199962], [4.2811, 4.0049, 0.199962], [0.276232, 0.0, 1.999853], [2.485768, 2.762, 1.999853], [1.2429, 1.5191, 4.199668], [4.0049, 1.2429, 3.799744], [1.5191, 4.2811, 4.199668], [4.2811, 4.0049, 3.799744], [-0.276232, 0.0, 5.999559], [3.038232, 2.762, 5.999559], [0.0, 0.0, 0.0], [2.762, 2.762, 0.0], [0.0, 0.0, 3.999706], [2.762, 2.762, 3.999706], [2.762, 0.0, 1.999853], [0.0, 2.762, 1.999853], [2.762, 0.0, 5.999559], [0.0, 2.762, 5.999559]]}, "structure_after_relaxing_A": {"symbols": ["O", "O", "O", "O", "O", "O", "O", "O", "O", "O", "O", "O", "Ti", "Ti", "Ti", "Ti", "Ba", "Pb", "Ba", "Pb"], "cell": [[5.524, 0.0, 0.0], [0.0, 5.524, 0.0], [0.0, 0.0, 8.024767]], "positions": [[1.37416, 1.387846, 8.024655], [4.149729, 1.387726, 0.000211], [1.374271, 4.136274, 8.024557], [4.14984, 4.136154, 0.000113], [0.000248, -8.2e-05, 2.006192], [2.761633, 2.762015, 2.006192], [1.37416, 1.387846, 4.012496], [4.149729, 1.387726, 4.012173], [1.374271, 4.136274, 4.012594], [4.14984, 4.136154, 4.012271], [5.523752, 8.2e-05, 6.018575], [2.762367, 2.761985, 6.018575], [-0.0, 0.0, 0.0], [2.762, 2.762, 0.0], [-0.0, 0.0, 4.012384], [2.762, 2.762, 4.012384], [2.762056, -6e-06, 2.006192], [0.000102, 2.761954, 2.006192], [2.761944, 6e-06, 6.018575], [-0.000102, 2.762046, 6.018575]]}}], "superlattice": {"thicknesses_A": {"Ba₀.₅Pb₀.₅TiO₃": 22.1, "KTaO₃": 26.1}, "atoms_held": [1, 3, 6, 8, 11, 14, 17, 20, 23, 26, 29, 31, 34, 36, 39, 42, 45, 48, 51, 53, 56, 59, 63, 66, 70, 73, 76, 79, 82, 85, 89, 92, 95, 98, 102, 105, 108, 111, 115, 118], "structure_before_relaxing_A": {"symbols": ["O", "O", "O", "O", "O", "O", "O", "O", "O", "O", "O", "O", "O", "O", "O", "O", "O", "O", "O", "O", "O", "O", "O", "O", "O", "O", "O", "O", "O", "O", "O", "O", "O", "Ti", "Ti", "Ti", "Ti", "Ti", "Ti", "Ti", "Ti", "Ti", "Ti", "Ti", "Ba", "Ba", "Ba", "Pb", "Pb", "Pb", "Ba", "Ba", "Pb", "Pb", "Pb", "O", "O", "O", "O", "O", "O", "O", "O", "O", "O", "O", "O", "O", "O", "O", "O", "O", "O", "O", "O", "O", "O", "O", "O", "O", "O", "O", "O", "O", "O", "O", "O", "O", "O", "O", "O", "O", "O", "O", "Ta", "Ta", "Ta", "Ta", "Ta", "Ta", "Ta", "Ta", "Ta", "Ta", "Ta", "Ta", "Ta", "K", "K", "K", "K", "K", "K", "K", "K", "K", "K", "K", "K", "K"], "cell": [[5.524, 0.0, 0.0], [0.0, 5.524, 0.0], [0.0, 0.0, 48.209341]], "positions": [[1.37416, 1.387846, 48.209229], [1.37416, 1.387846, 8.024655], [1.37416, 1.387846, 16.049422], [4.149729, 1.387726, 8.024978], [4.149729, 1.387726, 16.049745], [1.374271, 4.136274, 48.209131], [1.374271, 4.136274, 8.024557], [1.374271, 4.136274, 16.049324], [4.14984, 4.136154, 8.02488], [4.14984, 4.136154, 16.049647], [0.000248, 5.523918, 2.006192], [0.000248, 5.523918, 10.030959], [0.000248, 5.523918, 18.055726], [2.761633, 2.762015, 2.006192], [2.761633, 2.762015, 10.030959], [2.761633, 2.762015, 18.055726], [1.37416, 1.387846, 4.012496], [1.37416, 1.387846, 12.037263], [1.37416, 1.387846, 20.06203], [4.149729, 1.387726, 4.012173], [4.149729, 1.387726, 12.03694], [4.149729, 1.387726, 20.061707], [1.374271, 4.136274, 4.012594], [1.374271, 4.136274, 12.037361], [1.374271, 4.136274, 20.062128], [4.14984, 4.136154, 4.012271], [4.14984, 4.136154, 12.037038], [4.14984, 4.136154, 20.061805], [5.523752, 8.2e-05, 6.018575], [5.523752, 8.2e-05, 14.043342], [2.762367, 2.761985, 6.018575], [2.762367, 2.761985, 14.043342], [2.762367, 2.761985, 22.068109], [0.0, 0.0, -0.0], [0.0, 0.0, 8.024767], [0.0, 0.0, 16.049534], [2.762, 2.762, 8.024767], [2.762, 2.762, 16.049534], [0.0, 0.0, 4.012384], [0.0, 0.0, 12.037151], [0.0, 0.0, 20.061918], [2.762, 2.762, 4.012384], [2.762, 2.762, 12.037151], [2.762, 2.762, 20.061918], [2.762056, 5.523994, 2.006192], [2.762056, 5.523994, 10.030959], [2.762056, 5.523994, 18.055726], [0.000102, 2.761954, 2.006192], [0.000102, 2.761954, 10.030959], [0.000102, 2.761954, 18.055726], [2.761944, 6e-06, 6.018575], [2.761944, 6e-06, 14.043342], [5.523898, 2.762046, 6.018575], [5.523898, 2.762046, 14.043342], [5.523898, 2.762046, 22.068109], [1.378832, 1.383162, 24.078078], [1.378832, 1.383162, 32.121534], [1.378832, 1.383162, 40.16499], [4.140832, 1.378838, 24.079869], [4.140832, 1.378838, 32.123325], [4.140832, 1.378838, 40.166781], [4.140832, 1.378838, 0.000896], [1.383168, 4.145162, 24.078078], [1.383168, 4.145162, 32.121534], [1.383168, 4.145162, 40.16499], [4.145168, 4.140838, 24.079869], [4.145168, 4.140838, 32.123325], [4.145168, 4.140838, 40.166781], [4.145168, 4.140838, 0.000896], [0.00083, 0.000186, 26.089837], [0.00083, 0.000186, 34.133293], [0.00083, 0.000186, 42.176749], [2.76117, 2.762186, 26.089837], [2.76117, 2.762186, 34.133293], [2.76117, 2.762186, 42.176749], [1.378832, 1.383162, 28.101597], [1.378832, 1.383162, 36.145053], [1.378832, 1.383162, 44.188509], [4.140832, 1.378838, 28.099805], [4.140832, 1.378838, 36.143261], [4.140832, 1.378838, 44.186717], [1.383168, 4.145162, 28.101597], [1.383168, 4.145162, 36.145053], [1.383168, 4.145162, 44.188509], [4.145168, 4.140838, 28.099805], [4.145168, 4.140838, 36.143261], [4.145168, 4.140838, 44.186717], [5.52317, 5.523814, 22.068109], [5.52317, 5.523814, 30.111565], [5.52317, 5.523814, 38.155021], [5.52317, 5.523814, 46.198477], [2.76283, 2.761814, 30.111565], [2.76283, 2.761814, 38.155021], [2.76283, 2.761814, 46.198477], [0.0, 0.0, 24.078973], [0.0, 0.0, 32.122429], [0.0, 0.0, 40.165885], [2.762, 2.762, 24.078973], [2.762, 2.762, 32.122429], [2.762, 2.762, 40.165885], [2.762, 2.762, -0.0], [0.0, 0.0, 28.100701], [0.0, 0.0, 36.144157], [0.0, 0.0, 44.187613], [2.762, 2.762, 28.100701], [2.762, 2.762, 36.144157], [2.762, 2.762, 44.187613], [2.761977, 5.523997, 26.089837], [2.761977, 5.523997, 34.133293], [2.761977, 5.523997, 42.176749], [2.3e-05, 2.761997, 26.089837], [2.3e-05, 2.761997, 34.133293], [2.3e-05, 2.761997, 42.176749], [2.762023, 3e-06, 22.068109], [2.762023, 3e-06, 30.111565], [2.762023, 3e-06, 38.155021], [2.762023, 3e-06, 46.198477], [5.523977, 2.762003, 30.111565], [5.523977, 2.762003, 38.155021], [5.523977, 2.762003, 46.198477]]}, "structure_after_relaxing_A": {"symbols": ["O", "O", "O", "O", "O", "O", "O", "O", "O", "O", "O", "O", "O", "O", "O", "O", "O", "O", "O", "O", "O", "O", "O", "O", "O", "O", "O", "O", "O", "O", "O", "O", "O", "Ti", "Ti", "Ti", "Ti", "Ti", "Ti", "Ti", "Ti", "Ti", "Ti", "Ti", "Ba", "Ba", "Ba", "Pb", "Pb", "Pb", "Ba", "Ba", "Pb", "Pb", "Pb", "O", "O", "O", "O", "O", "O", "O", "O", "O", "O", "O", "O", "O", "O", "O", "O", "O", "O", "O", "O", "O", "O", "O", "O", "O", "O", "O", "O", "O", "O", "O", "O", "O", "O", "O", "O", "O", "O", "O", "Ta", "Ta", "Ta", "Ta", "Ta", "Ta", "Ta", "Ta", "Ta", "Ta", "Ta", "Ta", "Ta", "K", "K", "K", "K", "K", "K", "K", "K", "K", "K", "K", "K", "K"], "cell": [[5.524, 0.0, 0.0], [0.0, 5.524, 0.0], [0.0, 0.0, 48.209341]], "positions": [[1.368192, 1.370591, 48.229948], [1.37416, 1.387846, 8.024655], [1.375437, 1.387551, 16.052984], [4.149729, 1.387726, 8.024978], [4.149905, 1.38788, 16.052968], [1.368398, 4.153433, 48.229987], [1.374271, 4.136274, 8.024557], [1.375044, 4.136968, 16.05346], [4.14984, 4.136154, 8.02488], [4.149537, 4.13721, 16.053406], [-3.4e-05, 5.523827, 2.058596], [0.000248, 5.523918, 10.030959], [0.0002, 5.525392, 18.059303], [2.761638, 2.762011, 1.992103], [2.761633, 2.762015, 10.030959], [2.762678, 2.761849, 18.05956], [1.377611, 1.395118, 4.020429], [1.37416, 1.387846, 12.037263], [1.358584, 1.403388, 20.06112], [4.146019, 1.395089, 4.020353], [4.149729, 1.387726, 12.03694], [4.165323, 1.403316, 20.061481], [1.37761, 4.128965, 4.020471], [1.374271, 4.136274, 12.037361], [1.358648, 4.120682, 20.060187], [4.146007, 4.128999, 4.020398], [4.14984, 4.136154, 12.037038], [4.165341, 4.120502, 20.060488], [5.523862, 6.1e-05, 6.045292], [5.523752, 8.2e-05, 14.043342], [2.762033, 2.761972, 6.019782], [2.762367, 2.761985, 14.043342], [2.761947, 2.762334, 22.074009], [4e-06, 0.000187, -0.121278], [0.0, 0.0, 8.024767], [-0.000126, 1.7e-05, 16.050121], [2.762, 2.762, 8.024767], [2.761807, 2.761992, 16.049935], [0.000152, 3.1e-05, 3.968192], [0.0, 0.0, 12.037151], [0.000965, 0.000988, 20.065872], [2.762232, 2.761979, 4.054963], [2.762, 2.762, 12.037151], [2.762871, 2.76276, 20.065102], [2.76204, 5.524058, 2.016516], [2.762056, 5.523994, 10.030959], [2.762355, 5.524218, 18.078124], [0.000374, 2.762316, 2.081798], [0.000102, 2.761954, 10.030959], [-0.000132, 2.761793, 18.025703], [2.761995, -6e-06, 6.022816], [2.761944, 6e-06, 14.043342], [5.524071, 2.762031, 6.04354], [5.523898, 2.762046, 14.043342], [5.524404, 2.763118, 21.827855], [1.37967, 1.382381, 24.074752], [1.378832, 1.383162, 32.121534], [1.381818, 1.381437, 40.162914], [4.146205, 1.38399, 24.075132], [4.140832, 1.378838, 32.123325], [4.142362, 1.381716, 40.163499], [4.155347, 1.370358, 0.020667], [1.377575, 4.139404, 24.075479], [1.383168, 4.145162, 32.121534], [1.381491, 4.141991, 40.162911], [4.14421, 4.141829, 24.075655], [4.145168, 4.140838, 32.123325], [4.142131, 4.142263, 40.163473], [4.155631, 4.153174, 0.020519], [0.000342, 3.2e-05, 26.088762], [0.00083, 0.000186, 34.133293], [2.3e-05, -9.9e-05, 42.169351], [2.761888, 2.761643, 26.08899], [2.76117, 2.762186, 34.133293], [2.76182, 2.761933, 42.169535], [1.381255, 1.380711, 28.100995], [1.378832, 1.383162, 36.145053], [1.381595, 1.381011, 44.179285], [4.143167, 1.380937, 28.100745], [4.140832, 1.378838, 36.143261], [4.142711, 1.381465, 44.179598], [1.381136, 4.142971, 28.101131], [1.383168, 4.145162, 36.145053], [1.381132, 4.142343, 44.17953], [4.142963, 4.143075, 28.100242], [4.145168, 4.140838, 36.143261], [4.14232, 4.142751, 44.179435], [5.524177, 5.522744, 22.073796], [5.52341, 5.523909, 30.113207], [5.52317, 5.523814, 38.155021], [5.524001, 5.523994, 46.186358], [2.762627, 2.761976, 30.11338], [2.76283, 2.761814, 38.155021], [2.761873, 2.761918, 46.181721], [0.000472, 0.000131, 24.068642], [0.0, 0.0, 32.122429], [-0.000107, -3.6e-05, 40.167128], [2.762455, 2.762111, 24.068015], [2.762, 2.762, 32.122429], [2.761991, 2.761967, 40.149559], [2.76201, 2.762107, -0.057415], [0.000103, -7.7e-05, 28.096897], [0.0, 0.0, 36.144157], [-0.000109, -6.7e-05, 44.18897], [2.762158, 2.761894, 28.096494], [2.762, 2.762, 36.144157], [2.761874, 2.761938, 44.155155], [2.762223, 5.523872, 26.087547], [2.761977, 5.523997, 34.133293], [2.76193, 5.523963, 42.169465], [0.000229, 2.761999, 26.087736], [2.3e-05, 2.761997, 34.133293], [-6.4e-05, 2.761927, 42.170029], [2.76245, 0.000226, 22.007485], [2.762017, 5e-06, 30.109921], [2.762023, 3e-06, 38.155021], [2.761804, -3.5e-05, 46.204201], [5.524132, 2.762, 30.109917], [5.523977, 2.762003, 38.155021], [5.523866, 2.761917, 46.215497]]}}, "run_times": ["r²SCAN relaxation of a strained layer in the DFT code, 4 runs (20 atoms): 23 to 40 s each on 16 vCPUs (AMD EPYC).", "r²SCAN bands and permittivity of a strained layer in the DFT code, 2 runs (20 atoms): 89 to 101 s each on 16 vCPUs (AMD EPYC, Intel Xeon).", "r²SCAN, HSE06, dielectric-dependent hybrid and spin–orbit levels of a strained layer in the DFT code, 2 runs (20 atoms): 130 to 190 s each on 16 vCPUs (AMD EPYC, Intel Xeon).", "r²SCAN relaxation of the superlattice (120 atoms): 242 s on 16 vCPUs (AMD EPYC)."]}